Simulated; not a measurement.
{"formula": "Sc5Ir4Ga", "space_group": "P4/mmm", "property": "Bader charges", "method": {"name": "r²SCAN, with Bader's analysis of the density", "program": "our DFT code", "known_error": "In our tests on over 100 crystals, our DFT code's and VASP's mean charges of an element differed by 0.01 e in the median, and by about 0.3 e at most, in perchlorates, where our DFT code's match a calculation with all the electrons."}, "notes": ["Sites are numbered by element in the order of the structure's list, and are given only where an element's atoms differ by 0.05 e or more.", "A Bader charge is not an oxidation state: in a salt it's usually smaller, and in an alloy it also counts how the atoms share the space.", "Our own script averages the atoms' charges, and gives any maximum of the density on a bond between two like atoms of a non-metal or metalloid to those atoms.", "Electrons between the atoms, as in an electride, count as an atom's unless the density has a maximum there.", "The values leave out spin–orbit coupling."], "structure": {"cell": {"a": 3.221, "c": 16.361}, "sites": [["Sc", "1a", 0, 0, 0], ["Sc", "2g", 0, 0, 0.1966], ["Sc", "2g", 0, 0, 0.3927], ["Ir", "2h", 0.5, 0.5, 0.0986], ["Ir", "2h", 0.5, 0.5, 0.2972], ["Ga", "1d", 0.5, 0.5, 0.5]], "relaxed_in": "r²SCAN", "starting_structure": "a calculated one from the Alexandria database"}, "values": {"mean_charges_e": {"Sc": 1.6, "Ir": -1.72, "Ga": -1.13}, "charges_of_unlike_sites_e": {"Sc1": 1.64, "Sc2": 1.65, "Sc3": 1.54, "Ir1": -1.66, "Ir2": -1.78}, "mean_basin_volumes_Å3": {"Sc": 9.9, "Ir": 24.4, "Ga": 22.9}}, "ground_state": {"method": "r²SCAN", "program": "our DFT code", "energy_above_hull_meV_per_atom": 3, "magnetic_order": "none"}, "run_times": {"this_property": ["Our DFT code, r²SCAN single point with Bader charges (10 atoms, 484 k-points): 12 s on 4 vCPUs (AMD EPYC)."]}}